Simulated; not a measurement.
{"formula": "Ba2YFe3O8", "space_group": "P4/mmm", "property": "band gap and magnetic moments under pressure", "method": {"name": "r²SCAN+U (U = 2.5 eV on Fe), from cells of slightly less and more volume with the shape and atoms relaxed, at 0 K", "program": "dft", "known_error": "In our tests of r²SCAN on nine mostly stiff crystals without moments, the gap's dE/d ln V was on average 1.0 eV from the measured one and its dE/dP 7 meV per GPa, though a soft crystal's error per GPa can be many times that, and those tests say nothing of a magnet's slopes."}, "notes": ["The remaining notes are on the crystal's structure and ground state.", "In our tests on oxides, the gap in r²SCAN with a U missed measured ones by 0.5 eV on average, and was about as often too wide as too narrow.", "r²SCAN+U can choose the wrong magnetic order, or give one to a crystal that really has none."], "values": {"gap_slope_with_pressure_meV_per_GPa": -40.4, "gap_slope_with_log_volume_eV": 5.63, "least_direct_gap_slope_with_log_volume_eV": 4.45, "log_moment_slope_with_log_volume": 0.12, "hydrostatic_bulk_modulus_GPa": 139}, "structure": {"cell": {"a": 3.924, "c": 11.835}, "sites": [["Ba", "2g", 0, 0, 0.3376], ["Y", "1a", 0, 0, 0], ["Fe", "1d", 0.5, 0.5, 0.5], ["Fe", "2h", 0.5, 0.5, 0.1599], ["O", "2e", 0, 0.5, 0.5], ["O", "2h", 0.5, 0.5, 0.3156], ["O", "4i", 0, 0.5, 0.1173]], "relaxed_in": "r²SCAN+U (U = 2.5 eV on Fe)", "starting_structure": "a calculated one from the Materials Project"}, "ground_state": {"method": "r²SCAN+U", "program": "dft", "energy_above_hull_meV_per_atom": 1, "band_gap_eV": 1.48, "magnetic_order": "antiferromagnetic"}, "notes_on_the_results": {"notes": ["With 2% less and more volume (steps of 0.02 in ln V), and the shape and atoms relaxed, in the same magnetic order, the pressure changes by +2.91 and −2.66 GPa, which is a bulk modulus of 139 GPa. Each 1% of volume changes a by 0.23% and c by 0.55%.", "The r²SCAN+U gap changes by −112 meV when squeezed and by +113 meV when stretched, so dE/d ln V is 5.63 eV and dE/dP is −40.4 meV per GPa.", "The least direct gap changes by −88 meV when squeezed and by +90 meV when stretched, so its dE/d ln V is 4.45 eV and its dE/dP is −32.0 meV per GPa.", "The integral of the spin density's size, which is 0.95 μB per atom, changes by −0.26% when squeezed and by +0.23% when stretched, so d ln m/d ln V is 0.12."]}, "run_times": {"this_property": ["r²SCAN+U relaxation in a fixed cell, 5 runs (28 atoms, 100 k-points, spin-polarised): from 22 s (2 steps) to 45 s (5 steps) on 16 vCPUs (AMD EPYC), summing to 2.9 min.", "r²SCAN+U single point with band energies, 3 runs (28 atoms, 100 k-points, bands at 21 k-points, spin-polarised): 19 to 22 s each on 16 vCPUs (AMD EPYC), summing to 63 s.", "Together these used 63 vCPU-minutes."]}}